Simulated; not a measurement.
{"formula": "LaScAl2", "space_group": "P4/mmm", "property": "Bader charges", "method": {"name": "r²SCAN, with Bader's analysis of the density", "program": "our DFT code", "known_error": "In our tests on over 100 crystals, our DFT code's and VASP's mean charges of an element differed by 0.01 e in the median, and by about 0.3 e at most, in perchlorates, where our DFT code's match a calculation with all the electrons."}, "notes": ["A Bader charge is not an oxidation state: in a salt it's usually smaller, and in an alloy it also counts how the atoms share the space.", "Our own script averages the atoms' charges, and gives any maximum of the density on a bond between two like atoms of a non-metal or metalloid to those atoms.", "Electrons between the atoms, as in an electride, count as an atom's unless the density has a maximum there."], "structure": {"cell": {"a": 3.586, "c": 7.236}, "sites": [["La", "1a", 0, 0, 0], ["Sc", "1b", 0, 0, 0.5], ["Al", "2h", 0.5, 0.5, 0.2952]], "relaxed_in": "r²SCAN", "starting_structure": "a calculated one from the Alexandria database"}, "values": {"mean_charges_e": {"La": 1.02, "Sc": 1.33, "Al": -1.17}, "mean_basin_volumes_Å3": {"La": 25.0, "Sc": 13.0, "Al": 27.5}}, "ground_state": {"method": "r²SCAN", "program": "our DFT code", "energy_above_hull_meV_per_atom": 51, "magnetic_order": "none"}, "run_times": {"this_property": ["Our DFT code, r²SCAN single point with Bader charges (4 atoms, 2,250 k-points): 14 s on 4 vCPUs (AMD EPYC)."]}}